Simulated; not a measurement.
{"formula": "K4Al3Si3O12Cl", "space_group": "P-43n", "property": "phonon spectrum", "method": {"name": "harmonic phonons by finite displacements in r²SCAN", "program": "The DFT code for the forces and phonopy 4.13 for the interpolation, with our own scripts for the force constants and sums", "known_error": "In our tests of r²SCAN on insulators without moments, the highest optical frequency at Γ, without any longitudinal shift, was typically 1.3% from the measured one (91 crystals) and the entropy at 298 K 1.2% (62), with nine in ten within about 6 and 4%, but one soft polar mode was 30% too low."}, "notes": ["The force constants are from frozen waves at 4 distinct wavevectors, on a superlattice that is at least 18 Å across.", "The LO–TO splitting is from Born charges and ε∞ found by perturbation theory with r²SCAN.", "The sums over the modes are given whether or not the crystal survives to each temperature, and leave out anharmonicity and thermal expansion.", "An instability between the calculated wavevectors could be missed, as could a weak one to a uniform strain.", "The Debye temperature is that of a Debye spectrum with the same mean frequency, and can lie far from the usual one, which rests on the sound waves.", "The dispersion's lines are in the reciprocal axes of the conventional cell, and run from Γ up to the wave that doubles the primitive cell. A point with * is interpolated, which is least sure for the lowest branches, and can make a real mode imaginary. At ζ = 0 the longitudinal modes have their shift for that direction. Only the lowest and the highest modes are listed, and … stands for the rest.", "The remaining notes are on the crystal's structure and ground state.", "The gap in r²SCAN is typically 20 to 30% too narrow, by our tests."], "values": {"has_imaginary_modes": false, "highest_frequency_cm-1": 1114, "optical_frequencies_at_gamma_cm-1": [55, 55, 55, 81, 81, 81, 97, 97, 97, 107, 107, 107, 114, 114, 114, 116, 128, 128, 128, 142, 142, 148, 148, 148, 149, 154, 154, 157, 157, 157, 160, 160, 160, 160, 160, 160, 162, 162, 162, 165, 165, 165, 174, 216, 216, 225, 225, 225, 225, 225, 225, 230, 245, 245, 245, 276, 276, 276, 281, 281, 281, 294, 294, 294, 325, 325, 363, 363, 363, 369, 369, 382, 388, 388, 388, 388, 388, 388, 410, 410, 410, 410, 416, 416, 429, 429, 429, 445, 445, 449, 528, 528, 528, 573, 573, 599, 599, 599, 643, 643, 643, 659, 680, 680, 680, 693, 693, 693, 703, 703, 703, 978, 991, 991, 991, 999, 999, 999, 1011, 1011, 1011, 1012, 1012, 1012, 1032, 1052, 1052, 1062, 1062, 1062, 1088, 1088, 1113, 1113, 1113], "frequencies_at_zone_boundary_cm-1": {"M": [46, 47, 62, 62, 70, 72, 77, 77, 89, 90, 92, 92, 106, 106, 110, 110, 115, 116, 116, 120, 135, 135, 138, 138, 141, 143, 144, 145, 148, 148, 150, 153, 156, 156, 160, 160, 162, 166, 167, 167, 168, 168, 170, 170, 183, 199, 208, 208, 218, 221, 221, 224, 228, 231, 232, 232, 242, 252, 252, 252, 266, 279, 286, 289, 289, 291, 313, 344, 350, 356, 359, 359, 360, 363, 363, 368, 380, 380, 390, 404, 404, 405, 414, 416, 416, 426, 429, 429, 435, 436, 443, 473, 501, 501, 511, 539, 544, 586, 596, 596, 610, 642, 643, 650, 664, 664, 670, 678, 689, 689, 707, 707, 712, 712, 984, 988, 989, 989, 991, 999, 1011, 1011, 1012, 1012, 1012, 1012, 1045, 1047, 1054, 1054, 1061, 1062, 1080, 1095, 1104, 1107, 1107, 1112], "X": [57, 57, 58, 58, 62, 62, 86, 86, 87, 87, 100, 100, 105, 105, 108, 108, 122, 122, 125, 125, 135, 135, 136, 136, 142, 142, 144, 144, 148, 148, 159, 159, 159, 159, 162, 162, 163, 163, 165, 165, 167, 167, 172, 172, 182, 182, 183, 183, 193, 193, 213, 213, 227, 227, 254, 254, 261, 261, 270, 270, 276, 276, 284, 284, 306, 306, 307, 307, 339, 339, 357, 357, 373, 373, 377, 377, 396, 396, 398, 398, 405, 405, 409, 409, 415, 415, 429, 429, 436, 436, 444, 444, 480, 480, 538, 538, 586, 586, 587, 587, 627, 627, 643, 643, 669, 669, 678, 678, 699, 699, 701, 701, 701, 701, 984, 984, 991, 991, 999, 999, 1011, 1011, 1011, 1011, 1011, 1011, 1042, 1042, 1057, 1057, 1062, 1062, 1083, 1083, 1106, 1106, 1112, 1112], "R": [62, 62, 62, 62, 62, 62, 97, 97, 97, 97, 105, 105, 108, 108, 108, 108, 108, 108, 127, 127, 127, 127, 141, 141, 147, 147, 147, 147, 147, 147, 158, 158, 158, 158, 158, 158, 167, 167, 167, 167, 167, 167, 185, 185, 185, 185, 187, 187, 187, 187, 187, 187, 241, 241, 241, 241, 241, 241, 278, 278, 278, 278, 278, 278, 295, 295, 356, 356, 356, 356, 356, 356, 358, 358, 366, 366, 366, 366, 366, 366, 418, 418, 418, 418, 426, 426, 426, 426, 426, 426, 496, 496, 496, 496, 496, 496, 594, 594, 594, 594, 594, 594, 666, 666, 666, 666, 666, 666, 690, 690, 690, 690, 730, 730, 989, 989, 989, 989, 989, 989, 1011, 1011, 1011, 1011, 1014, 1014, 1053, 1053, 1053, 1053, 1053, 1053, 1101, 1101, 1101, 1101, 1101, 1101]}, "dispersion_cm-1": {"(ζ, 0, 0)": {"ζ = 0": [0, 0, 0, 55, 55, 55, 81, 81, 81, 97, 97, 97, 107, 107, 107, 114, 114, 115, 116, 128, 128, 128, 142, 142, 148, 148, 148, 149, 154, 154, 157, 157, 157, "…", 1052, 1052, 1062, 1062, 1062, 1087, 1088, 1088, 1113, 1113, 1113], "ζ = 1/4*": [37, 37, 56, 56, 56, 61, 75, 78, 78, 99, 99, 99, 108, 108, 112, 113, 116, 116, 122, 122, 127, 129, "…", 1082, 1086, 1097, 1112, 1113, 1113], "ζ = 1/2": [57, 57, 58, 58, 62, 62, 86, 86, 87, 87, 100, 100, 105, 105, 108, 108, 122, 122, 125, 125, 135, 135, 136, 136, 142, 142, 144, 144, 148, 148, "…", 1057, 1057, 1062, 1062, 1083, 1083, 1106, 1106, 1112, 1112]}, "(ζ, ζ, 0)": {"ζ = 0": [0, 0, 0, 55, 55, 55, 81, 81, 81, 97, 97, 97, 107, 107, 107, 114, 114, 115, 116, 128, 128, 128, 142, 142, 148, 148, 148, 149, 154, 154, 157, 157, 157, "…", 1052, 1052, 1062, 1062, 1062, 1087, 1088, 1088, 1113, 1113, 1113], "ζ = 1/4*": [43, 45, 52, 58, 63, 63, 78, 81, 91, 97, 100, 101, 101, 108, 108, "…", 1093, 1093, 1110, 1112, 1113], "ζ = 1/2": [46, 47, 62, 62, 70, 72, 77, 77, 89, 90, 92, 92, 106, 106, 110, 110, 115, 116, 116, 120, 135, 135, "…", 1080, 1095, 1104, 1107, 1107, 1112]}, "(ζ, ζ, ζ)": {"ζ = 0": [0, 0, 0, 55, 55, 55, 81, 81, 81, 97, 97, 97, 107, 107, 107, 114, 114, 115, 116, 128, 128, 128, 142, 142, 148, 148, 148, 149, 154, 154, 157, 157, 157, "…", 1052, 1052, 1062, 1062, 1062, 1087, 1088, 1088, 1113, 1113, 1113], "ζ = 1/4*": [54, 54, 55, 55, 57, 66, 80, 80, 95, 95, 101, 103, 105, 105, 109, 112, 112, 115, 123, 123, 126, 135, 135, "…", 1061, 1090, 1091, 1091, 1109, 1109, 1113], "ζ = 1/2": [62, 62, 62, 62, 62, 62, 97, 97, 97, 97, 105, 105, 108, 108, 108, 108, 108, 108, 127, 127, 127, 127, 141, 141, 147, 147, 147, 147, 147, 147, 158, 158, 158, 158, 158, 158, 167, 167, 167, 167, 167, 167, 185, 185, 185, 185, 187, 187, 187, 187, 187, 187, 241, 241, 241, 241, 241, 241, 278, 278, 278, 278, 278, 278, 295, 295, 356, 356, 356, 356, 356, 356, "…", 989, 989, 989, 989, 989, 989, 1011, 1011, 1011, 1011, 1014, 1014, 1053, 1053, 1053, 1053, 1053, 1053, 1101, 1101, 1101, 1101, 1101, 1101]}}, "density_of_states": {"bin_width_cm-1": 100, "percent_of_modes": [8, 27, 13, 10, 10, 5, 8, 2, 0, 4, 11, 3]}, "mean_frequency_cm-1": 433, "mean_frequency_by_element_cm-1": {"K": 138, "Al": 500, "Si": 606, "O": 498, "Cl": 114}, "debye_temperature_of_the_mean_frequency_K": 830, "widest_gap_cm-1": 248, "branch_groups": [{"branches": 108, "range_cm-1": [0, 683], "kinetic_energy_percent": {"O": 48, "K": 22, "Al": 13, "Si": 10}}, {"branches": 6, "range_cm-1": [689, 730], "kinetic_energy_percent": {"Al": 40, "Si": 36, "O": 23}}, {"branches": 6, "range_cm-1": [978, 999], "kinetic_energy_percent": {"O": 72, "Si": 24}}, {"branches": 6, "range_cm-1": [1011, 1014], "kinetic_energy_percent": {"O": 72, "Si": 24}}, {"branches": 6, "range_cm-1": [1032, 1062], "kinetic_energy_percent": {"O": 90}}, {"branches": 6, "range_cm-1": [1080, 1114], "kinetic_energy_percent": {"O": 72, "Si": 26}}], "zero_point_energy_meV_per_atom": 80.5, "vibrational_free_energy_meV_per_atom": {"50 K": 80, "100 K": 78, "200 K": 69, "298 K": 52, "600 K": -33, "1000 K": -199}, "vibrational_entropy_J_per_K_mol_atoms": {"50 K": 1.6, "100 K": 5.6, "200 K": 13.3, "298 K": 19.6, "600 K": 33.6, "1000 K": 45.3}, "isochoric_heat_capacity_J_per_K_mol_atoms": {"50 K": 3.4, "100 K": 8.3, "200 K": 14.1, "298 K": 17.5, "600 K": 22.1, "1000 K": 23.8}, "isochoric_specific_heat_at_298_K_J_per_g_K": 0.731, "mean_on_site_force_constant_N_per_m": {"K": 49, "Al": 483, "Si": 771, "O": 345, "Cl": 33}, "rms_displacement_along_one_axis_at_298_K_Å": {"K": 0.125, "Al": 0.071, "Si": 0.07, "O": 0.102, "Cl": 0.175}, "rms_displacement_along_one_axis_at_0_K_Å": {"K": 0.06, "Al": 0.043, "Si": 0.041, "O": 0.061, "Cl": 0.073}}, "structure": {"cell": {"a": 9.283}, "sites": [["K", "8e", 0.1878, 0.1878, 0.1878], ["Al", "6c", 0.25, 0.5, 0], ["Si", "6d", 0.25, 0, 0.5], ["O", "24i", 0.0207, 0.3557, 0.6536], ["Cl", "2a", 0, 0, 0]], "relaxed_in": "r²SCAN", "starting_structure": "a calculated one from the Materials Project"}, "ground_state": {"method": "r²SCAN", "program": "dft", "energy_above_hull_meV_per_atom": 3, "magnetic_order": "none"}, "notes_on_the_results": {"notes": ["The optical frequencies at Γ are without the shift of the longitudinal modes, which takes none above the highest.", "The zone's boundary is listed only where a wave doubles the cell. The softest mode there has 47% of its kinetic energy on K, 36% on Cl and 12% on O. Cl moves furthest."]}, "run_times": {"this_property": ["r²SCAN single point (46 atoms, 16 k-points): 33 s on 4 vCPUs (AMD EPYC).", "r²SCAN single point, 56 runs: from 12 s (46 atoms, 16 k-points) to 31 s (92 atoms, 8 k-points) on 16 vCPUs (AMD EPYC), summing to 21 min.", "r²SCAN DFPT permittivity and Born charges with their ground state (46 atoms, 3×3×3 k-mesh, further k-points of its own for the field's response): 29 s on 16 vCPUs (AMD EPYC).", "phonopy, phonon spectrum and thermal properties from given force constants (46 atoms): 5 s on 4 vCPUs (AMD EPYC).", "phonopy, phonon density of states from given force constants (46 atoms): 2 s on 4 vCPUs (AMD EPYC).", "phonopy, phonon dispersion from given force constants (46 atoms): 2 s on 4 vCPUs (AMD EPYC).", "Together these used 5.9 vCPU-hours."]}}